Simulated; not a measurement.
{"formula": "Gd4PdGa12", "space_group": "Im-3m", "property": "magnetic ground state among collinear orders", "method": {"name": "r²SCAN", "program": "dft", "known_error": "On compounds whose moments are Gd's in our tests, it told rightly whether a magnet has a net moment or is an antiferromagnet in 74 of 88, and gave a net moment to 14 of the 68 antiferromagnets. Its competing phases and elements may have used any of our builds. Put on one zero, their energies agreed within 0.13 meV per atom in nine of ten, but about one magnetic run in fifty ended in another state."}, "notes": ["The moments are spins alone, and a site's is that within a sphere whose radius is about 0.4 of its atom's shortest bond.", "r²SCAN can choose the wrong magnetic order in a metal."], "caution": "Some of these results are doubtful; see the notes after them.", "values": {"magnetic_order": "antiferromagnetic", "kind_of_order_is_decided_in_this_method": true, "net_moment_μB_per_formula_unit": 0.0, "site_moments_μB": {"Gd": [7.11, -7.11]}, "list_of_orders": [{"order": "the ground state's order (spins opposed in 2/3 of the Gd–Gd pairs at 4.31 Å)", "energy_meV_per_magnetic_atom": -23}, {"order": "spins opposed in 1/3 of the Gd–Gd pairs at 4.31 Å", "energy_meV_per_magnetic_atom": -21}, {"order": "spins opposed in half of the Gd–Gd pairs at 4.31 Å", "energy_meV_per_magnetic_atom": -16.8}, {"order": "spins opposed in all of the Gd–Gd pairs at 4.31 Å", "energy_meV_per_magnetic_atom": -8.6}, {"order": "parallel spins", "energy_meV_per_magnetic_atom": 0}]}, "structure": {"cell": {"a": 8.617}, "sites": [["Gd", "8c", 0.25, 0.25, 0.25], ["Pd", "2a", 0, 0, 0], ["Ga", "12d", 0.25, 0, 0.5], ["Ga", "12e", 0.2977, 0, 0]], "relaxed_in": "r²SCAN", "starting_structure": "a calculated one from the Materials Project"}, "ground_state": {"method": "r²SCAN", "program": "dft", "energy_above_hull_meV_per_atom": 0}, "notes_on_the_results": {"notes": ["By their coarse meshes of k-points, the list's energies can be several meV off.", "Spins are opposed in 2/3 of the Gd–Gd pairs at 4.31 Å and in 2/3 at 6.09 Å. The spins form alternating (110) layers, 3.0 Å apart.", "This is the lowest state found from five collinear starts. The list's distances and energies, per Gd, are from rougher runs with fewer k-points, on the structure relaxed from parallel spins. With the full k-points, and relaxed only where that promised a gain, this state lies 22 meV per Gd below parallel spins. Relaxing this order promised next to no gain, so its structure is the one to which the parallel start relaxed."]}}